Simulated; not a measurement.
{"reaction": "PtCl2(PMe3)2 → PtCl(PMe3)2 + Cl", "what": "Loss of Cl from dichlorobis(trimethylphosphine)platinum as a radical, in the gas", "ligands": {"PMe3": "trimethylphosphine"}, "about": "Each species is calculated as one uncharged molecule in vacuum, in its lowest form found, whatever its form in a real solid, liquid or vapour. Molecules are chosen to fill series, and some have never been made.", "series": ["Loss of Cl from MCl2(PMe3)2 as a radical, in the gas"], "method": {"program": "The DFT code, in Gaussian basis sets, with all electrons and scalar relativity (X2C).", "structures": "Shapes, conformers and spins were searched with the learned potential OrbMol-v2. The lowest few of each spin were then relaxed in PBE0-D3(BJ), which also gave the harmonic vibrations. That used x2c-TZVPPall on C and H, and the energies' basis on other atoms.", "energies": "Single points on those structures, each with a search for lower electronic states, in x2c-TZVPPall (quadruple zeta from K on) with added diffuse functions, and with no counterpoise correction. Open shells are unrestricted, and so is a singlet where that lowers it. Each species has the spin that is lowest in ωB97M-V, which is the main method. ωB97M(2) is a double hybrid. Its second-order term can fail badly for a partly filled d shell, above all in the first row.", "CCSD(T)": "On restricted Hartree–Fock orbitals, in x2c-TZVPPall, plus MP2's change on going to x2c-QZVPPall with added diffuse functions. Hf to Hg instead have cc-pwCVTZ-PP and cc-pwCVQZ-PP, with core potentials. The valence is correlated, with any shells just under it, and the rest is frozen. It isn't extrapolated to a complete basis.", "thermal_terms": "An ideal gas at 1 bar, of rigid rotors with PBE0-D3(BJ)'s unscaled harmonic vibrations. The entropy of modes under about 100 cm⁻¹ is damped by Grimme's formula. Only one conformer counts, so entropies and free energies of floppy molecules are rough. All the methods share these terms, and the spin–orbit shift.", "charges_and_bond_orders": "Intrinsic charges and spin populations come from the DFT code's own form of intrinsic atomic orbitals, and bond orders are Wiberg–Mayer indices in similar orbitals.", "spin_orbit_coupling": "Its shift is that of self-consistent two-component PBE0, in a triple-zeta basis with spin–orbit core potentials on heavy atoms. A light degenerate radical has its first-order lowering instead, and a free F, Cl or Br atom has its hydride's shift plus that lowering (an atom's from the DFT code's built-in PBE atom)."}, "check_against_measurements": "This reaction counts as unchecked, as the check had too few cases like it. On 30 measured transition metals' bond enthalpies (nearly all to F, Cl or methyl, and none of them to Zr or Hf), ωB97M-V is off by a mean of 18 kJ/mol (4.8%), and passes the marks that were set beforehand.", "check_of_the_search": "Of 139 random reactions that were searched again, with 2.5 times the effort and other random starts, 0 of 263 species and 2 of 32 saddles came out over 4 kJ/mol lower. The largest fall in a barrier was 41 kJ/mol (13%). The reaction enthalpies moved by a mean of 0.1 kJ/mol (0.04%). That leaves out 1 whose repeat hadn't ended.", "products_less_reactants": {"enthalpy_at_298_K_kJ_per_mol": {"ωB97M-V": 394.5, "PBE0-D3(BJ)": 386.1, "r²SCAN-D4": 380.9, "ωB97M(2)": 394.6, "CCSD(T)": 381.9}, "agreement": "The 5 values agree on its sign. They span 14 kJ/mol, or 3% of ωB97M-V's.", "its_parts_kJ_per_mol": {"ωB97M-V electronic energy": 401.7, "spin–orbit shift": -3.1, "PBE0-D3(BJ) zero-point energy": -6.6, "heating to 298 K": 2.5}, "PBE0-D3(BJ)_entropy_at_298_K_J_per_mol_K": 153, "ωB97M-V_Gibbs_energy_at_1_bar_kJ_per_mol": {"298 K": 349, "500 K": 318, "700 K": 288}, "D3(BJ)_dispersion's_part_of_PBE0's_value_kJ_per_mol": 10.8}, "the_broken_bond_in_PBE0-D3(BJ)": {"ligand": "Cl", "distances_Å": {"Pt–Cl": 2.309}, "bond_order": 0.49, "relaxed_force_constant_N_per_m": 201, "ligand's_intrinsic_charge_e": -0.54, "ligand's_Bader_charge_e": -0.54, "electronic_energy_to_part_the_unrelaxed_fragments_kJ_per_mol": 419, "their_relaxation_afterwards_kJ_per_mol": {"the rest": -26, "the ligand": 0}}, "ceilings_on_the_rate": {"method": "A rough ceiling, as no path was searched: the equilibrium constant, times the rate at which the two products would rejoin if every collision of hard spheres 5 Å across did so, and at most kT/h. A barrier to rejoining, a change of spin or the need to line up makes the real rate lower, perhaps by powers of ten. It's the forward rate alone, in the high-pressure limit, so a small molecule at a reactor's pressure can be far slower, and a surface far faster. The rates aren't checked against measurements, and an error of 10 kJ/mol changes one 8-fold at 300 °C. The methods share their entropies, whose error can be tenfold too, and isn't in the spread.", "200 °C": {"log10_of_the_rate_per_s": {"ωB97M-V": -25.8, "PBE0-D3(BJ)": -24.8, "r²SCAN-D4": -24.2, "ωB97M(2)": -25.8, "CCSD(T)": -24.4}, "spread_across_methods_in_powers_of_ten": 1.5, "in_ωB97M-V": {"set_by": "the products' parting", "ΔH_kJ_per_mol": 395, "log10_of_the_prefactor_of_exp(−ΔH/RT)_per_s": 17.8}}, "300 °C": {"log10_of_the_rate_per_s": {"ωB97M-V": -18.2, "PBE0-D3(BJ)": -17.4, "r²SCAN-D4": -17.0, "ωB97M(2)": -18.2, "CCSD(T)": -17.0}, "spread_across_methods_in_powers_of_ten": 1.2, "in_ωB97M-V": {"set_by": "the products' parting", "ΔH_kJ_per_mol": 395, "log10_of_the_prefactor_of_exp(−ΔH/RT)_per_s": 17.8}}, "400 °C": {"log10_of_the_rate_per_s": {"ωB97M-V": -12.9, "PBE0-D3(BJ)": -12.2, "r²SCAN-D4": -11.8, "ωB97M(2)": -12.9, "CCSD(T)": -11.9}, "spread_across_methods_in_powers_of_ten": 1.1, "in_ωB97M-V": {"set_by": "the products' parting", "ΔH_kJ_per_mol": 395, "log10_of_the_prefactor_of_exp(−ΔH/RT)_per_s": 17.7}}}, "species": [{"species": "PtCl2(PMe3)2", "name": "dichlorobis(trimethylphosphine)platinum", "formula": "C6H18Cl2P2Pt", "spin": "singlet", "spins_tried": ["singlet", "triplet"], "starts_relaxed": {"by the learned potential": 38, "by DFT, until clearly higher": 5}, "in_PBE0-D3(BJ)": {"bonds_to_the_centre": [{"ligand": "Cl", "count": 2, "distances_Å": {"Pt–Cl": 2.309}, "bond_order": 0.49, "relaxed_force_constant_N_per_m": 201, "ligand's_intrinsic_charge_e": -0.54}, {"ligand": "PMe3", "count": 2, "distances_Å": {"Pt–P": 2.292}, "bond_order": 0.53, "relaxed_force_constant_N_per_m": 178, "ligand's_intrinsic_charge_e": 0.37}], "angles_degrees": {"Cl–Pt–Cl": [180], "Cl–Pt–P": [87, 93], "P–Pt–P": [180]}, "centre's_charge_e": {"intrinsic": 0.33, "Bader": 0.21}, "dipole_moment_D": 0.01, "highest_filled_level_eV": -6.09, "orbital_gap_eV": 5.33, "zero_point_energy_kJ_per_mol": 611.0, "entropy_at_298_K_J_per_mol_K": 583, "strongest_harmonic_infrared_bands_[cm⁻¹,km/mol]": [[758, 37], [862, 38], [967, 498], [1308, 86], [3057, 66]], "atoms_Å": "Pt 0.000 0.000 0.000; Cl -1.747 -0.192 -1.497; Cl 1.745 0.193 1.499; C 2.072 -2.685 -0.507; P 0.388 -2.259 0.009; C 0.229 -2.994 1.659; C -0.672 -3.286 -1.040; H 2.218 -2.374 -1.542; H 2.772 -2.137 0.123; H 2.249 -3.758 -0.421; H -0.799 -2.881 2.003; H 0.495 -4.052 1.643; H 0.885 -2.452 2.340; H -0.392 -4.336 -0.951; H -1.712 -3.150 -0.745; H -0.579 -2.960 -2.075; C -0.238 2.986 -1.667; P -0.386 2.259 -0.014; C -2.066 2.690 0.513; C 0.684 3.286 1.023; H -0.901 2.444 -2.341; H 0.787 2.868 -2.019; H -0.499 4.046 -1.653; H -2.205 2.385 1.551; H -2.772 2.141 -0.109; H -2.241 3.764 0.423; H 0.406 4.338 0.931; H 1.721 3.146 0.722; H 0.597 2.966 2.061"}}, {"species": "PtCl(PMe3)2", "name": "chlorobis(trimethylphosphine)platinum", "formula": "C6H18ClP2Pt", "spin": "doublet", "⟨S²⟩_in_ωB97M-V": 0.753, "starts_relaxed": {"by the learned potential": 32, "by DFT, until clearly higher": 3}, "in_PBE0-D3(BJ)": {"bonds_to_the_centre": [{"ligand": "Cl", "count": 1, "distances_Å": {"Pt–Cl": 2.324}, "bond_order": 0.43, "relaxed_force_constant_N_per_m": 168, "ligand's_intrinsic_charge_e": -0.62}, {"ligand": "PMe3", "count": 1, "distances_Å": {"Pt–P": 2.269}, "bond_order": 0.62, "relaxed_force_constant_N_per_m": 168, "ligand's_intrinsic_charge_e": 0.27}, {"ligand": "PMe3", "count": 1, "distances_Å": {"Pt–P": 2.204}, "bond_order": 0.71, "relaxed_force_constant_N_per_m": 245, "ligand's_intrinsic_charge_e": 0.25}], "angles_degrees": {"Cl–Pt–P": [92, 161], "P–Pt–P": [106]}, "centre's_charge_e": {"intrinsic": 0.1, "Bader": -0.16}, "centre's_intrinsic_spin_population": 0.52, "dipole_moment_D": 7.6, "highest_filled_level_eV": -4.38, "orbital_gap_eV": 2.67, "zero_point_energy_kJ_per_mol": 604.5, "entropy_at_298_K_J_per_mol_K": 571, "strongest_harmonic_infrared_bands_[cm⁻¹,km/mol]": [[954, 292], [959, 58], [979, 92], [1305, 70], [3044, 77]], "atoms_Å": "Pt 0.000 0.000 0.000; Cl -1.313 -0.956 -1.663; C 1.055 1.677 -2.743; P 0.218 1.942 -1.152; C 1.095 3.389 -0.471; C -1.383 2.650 -1.638; H 1.058 2.585 -3.349; H 0.527 0.878 -3.265; H 2.080 1.352 -2.566; H 0.573 3.747 0.417; H 2.112 3.115 -0.191; H 1.136 4.198 -1.204; H -1.931 2.953 -0.746; H -1.953 1.867 -2.140; H -1.256 3.510 -2.299; C 0.738 1.671 2.922; P 1.164 0.255 1.854; C 1.090 -1.126 3.045; C 2.964 0.460 1.647; H 0.908 2.602 2.382; H -0.318 1.615 3.186; H 1.340 1.671 3.833; H 1.439 -2.036 2.557; H 1.701 -0.927 3.929; H 0.054 -1.282 3.346; H 3.465 0.557 2.613; H 3.362 -0.406 1.118; H 3.167 1.346 1.047"}}, {"species": "Cl", "name": "chlorine atom", "formula": "Cl", "smiles": "[Cl]", "spin": "doublet", "⟨S²⟩_in_ωB97M-V": 0.752}], "run_times": ["search over shapes, conformers and spins, with the learned potential OrbMol-v2, 2 runs (28 to 29 atoms): 219 to 270 s each on 4 vCPUs (AMD EPYC).", "PBE0-D3(BJ) relaxations and vibrations, in the DFT code, 2 runs (28 to 29 atoms): 937 to 1,039 s each on 16 vCPUs (AMD EPYC).", "single points in four functionals, with PBE0's charges and bond orders, in the DFT code, 2 runs (28 to 29 atoms): 271 to 351 s each on 16 vCPUs (AMD EPYC).", "PBE0-D3(BJ) relaxations and vibrations, in the DFT code (1 atoms): 5 s on 4 vCPUs (Intel Xeon).", "single points in four functionals, with PBE0's charges and bond orders, in the DFT code (1 atoms): 7 s on 4 vCPUs (Intel Xeon).", "PBE0 single points without and with spin–orbit coupling, in the DFT code (29 atoms): 46 s on 16 vCPUs (AMD EPYC).", "CCSD(T) in a triple-zeta basis, and MP2 in a quadruple-zeta one, in the DFT code, 2 runs (28 to 29 atoms): 82 to 182 s each on one H200.", "PBE0 single points without and with spin–orbit coupling, in the DFT code (28 atoms): 177 s on 8 vCPUs (AMD EPYC).", "PBE0 single points without and with spin–orbit coupling, in the DFT code (2 atoms): 3 s on 4 vCPUs (AMD EPYC).", "CCSD(T) in a triple-zeta basis, and MP2 in a quadruple-zeta one, in the DFT code (1 atoms): 4 s on 4 vCPUs (AMD EPYC).", "PBE0-D3(BJ) single points of the two unrelaxed fragments, in the DFT code (28 atoms): 46 s on 8 vCPUs (AMD EPYC)."]}